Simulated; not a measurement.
{"material": "amorphous TiO₂", "defect": "Pd in place of Ti", "method": "These results are calculated by density functional theory, in the hybrid HSE06 unless a key names another functional. The film is modelled by 6 periodic cells, with no surface, which were chosen from 8 for a low energy and a wide gap. First the learned potential PET-MAD-S 1.6 quenched them from the melt at about 50 K/ps, with springs to keep hot anions from pairing. r²SCAN then aged each by keeping whichever of over 100 local disturbances lowered it, and r²SCAN+rVV10 relaxed it to zero stress. Plain r²SCAN then relaxed its atoms once more. Each site is a random Ti atom of a cell. The film only relaxes about the defect, and isn't melted or annealed with it, so an impurity that was there during growth may be bonded otherwise. Our plane-wave PAW DFT code relaxed each charge at fixed volume and spin, first in r²SCAN (500 eV) from distorted starts and from the neighbouring charges' structures, and then in HSE06 (450 eV) from the best of those, at Γ. Spin–orbit coupling and zero-point motion are left out. Charged cells have Kumagai and Oba's correction, and vertical levels that of Gake et al., both in our own code, with the film's dielectric constants from perturbation theory in r²SCAN, at Γ in one to three of its cells.", "known_error": "In our tests, mostly on vacancies, H and main-group guests in oxides and nitrides, a site's thermodynamic level in HSE06 moved by 0.05 eV in VASP at the same structures (root mean square), by 0.2 in a cell four times as large, and by 0.2 with 60% more starts, which moved a mean of six sites by 0.1. Most hardly moved, and a few by 1 eV or more. Those starts moved HSE06's vertical levels by 0.4 eV, and formation energies in both HSE06 and r²SCAN by 0.2, apart from two sites in Si₃N₄. Where we compared them, HSE06's gaps of such cells lay from about 1.5 eV under measured ones (SiO₂ and AlN) to about 1 over (Nb₂O₅), so whether a level near an edge is in a real film's gap isn't settled.", "check_against_measurements": "In HSE06, eleven vertical levels in amorphous oxides were 0.9 eV from measured absorption, photoemission and detrapping energies (root mean square), which misses our bar of 0.6, though an absorption also has the attraction that these leave out. The error in a change was 1.2 eV, against 2.1 for predicting none. HSE06's thermodynamic levels in two silicate glasses failed against redox potentials in melts: under 80% of pairs were in order, and changes were worse than predicting none. A melt compensates each charge and these cells don't, and the errors follow the defect's charge, by about 1 eV for each unit.", "definitions": "A level is the Fermi level at which two relaxed charges are equal in energy, whatever barrier lies between them. A vertical level keeps the atoms of its first charge, and has no attraction between electron and hole. Each method's edges are its own highest filled and lowest empty levels of the same cell with nothing added. They can be tail states, and they and the film's own traps can lie on the miscoordinated atoms that a fast quench leaves. U is the level at which a charge gains an electron less that at which it loses one. It is given only at sites where every carrier is on or beside the defect, and the spin on the Pd changes in both steps with no bond between anions made or broken, so its mean needn't be the difference of the mean levels. A carrier counts as spread if under about half of it lies in a sphere of 15 atoms' volume. So small a cell can't hold a shallow, hydrogen-like state. A state with no unpaired electron is spin-restricted. Each method has its own state of each charge, which is the lowest that it found, except that one with a spread carrier has to be 0.7 eV lower to count, and one with a carrier trapped elsewhere 0.5 eV. Charges that weren't tried can be lower, as the film itself can trap further carriers. A bond is any contact within 0.45 Å of the covalent radii's sum that no third atom bridges at over 80°. Formation energies have the Fermi level at the method's own valence edge, and exchange atoms with fcc Pd and ω-Ti. They leave out what the glass itself gained, where undoing the defect shows a gain. If the Pd held all the change, its formal valence would be the charge plus 4. An atom's spin or share is that in its Voronoi cell.", "charges_tried": ["+1", "0", "−1", "−2", "−3", "−4"], "site": "5 of 6", "place_angstrom": [7.53, 0.26, 6.55], "bonds_of_the_Ti_that_was_there_in_r2scan": "O at 1.85, O at 1.92, O at 1.95, O at 1.98, O at 2.07, O at 2.10 Å", "the_host_cells_atoms_by_number_of_bonds_in_r2scan": {"O": {"2": 16, "3": 49, "4": 7}, "Ti": {"5": 12, "6": 21, "7": 3}}, "structure_before_relaxing_made_from_the_r2scan_host": {"lattice_angstrom": [[10.598, 0.088, -0.123], [0.089, 10.547, -0.091], [-0.128, -0.089, 11.126]], "positions_angstrom": {"O1": [3.13, 9.48, 5.54], "O2": [3.75, 8.34, 9.42], "O3": [0.63, 1.91, 8.08], "O4": [7.34, 2.26, 3.4], "O5": [7.53, 2.37, 9.15], "O6": [6.27, 10.16, 5.37], "O7": [8.81, 9.53, 0.02], "O8": [8.12, 7.13, 4.63], "O9": [8.92, 0.26, 5.01], "O10": [9.63, 1.46, 10.42], "O11": [5.44, 4.07, 9.72], "O12": [1.95, 5.38, 2.14], "O13": [6.67, 7.08, 6.96], "O14": [5.39, 8.2, 3.67], "O15": [3.64, 4.04, 0.66], "O16": [0.79, 0.66, 3.8], "O17": [9.02, 5.43, 6.49], "O18": [6.1, 1.52, 6.97], "O19": [10.34, 7.64, 5.94], "O20": [7.91, 5.31, 10.35], "O21": [2.17, 3.1, 3.22], "O22": [5.11, 6.12, 11.08], "O23": [2.23, 6.89, 5.01], "O24": [5.13, 3.42, 3.04], "O25": [3.52, 4.98, 4.67], "O26": [7.21, 5.79, 2.03], "O27": [8.35, 9.03, 6.47], "O28": [0.64, 10.0, 6.58], "O29": [6.01, 10.56, 2.42], "O30": [3.5, 0.93, 7.66], "O31": [9.66, 4.08, 8.82], "O32": [0.9, 4.98, 6.38], "O33": [2.56, 6.31, 10.87], "O34": [4.18, 6.16, 2.51], "O35": [1.37, 2.35, 0.89], "O36": [4.38, 1.67, 1.07], "O37": [5.25, 1.43, 9.38], "O38": [9.12, 7.21, 8.45], "O39": [0.69, 5.95, 9.11], "O40": [3.6, 5.98, 8.48], "O41": [7.16, 1.04, 0.64], "O42": [3.0, 0.09, 2.86], "O43": [9.89, 7.13, 0.0], "O44": [0.43, 8.78, 4.14], "O45": [6.05, 5.76, 4.3], "O46": [0.76, 10.27, 1.14], "O47": [2.78, 3.23, 9.5], "O48": [1.81, 7.35, 7.38], "O49": [5.58, 9.85, 10.35], "O50": [8.08, 4.43, 4.51], "O51": [7.53, 10.13, 8.44], "O52": [6.28, 7.63, 9.26], "O53": [3.29, 3.84, 7.0], "O54": [4.33, 6.8, 6.23], "O55": [10.52, 4.6, 0.42], "O56": [8.95, 1.49, 7.19], "O57": [2.75, 0.55, 10.2], "O58": [6.61, 8.27, 1.22], "O59": [4.0, 8.55, 0.94], "O60": [9.91, 2.73, 2.27], "O61": [2.97, 8.24, 3.13], "O62": [1.12, 8.0, 1.58], "O63": [0.93, 8.61, 9.83], "O64": [8.27, 8.79, 3.0], "O65": [1.73, 1.91, 5.9], "O66": [6.5, 4.29, 7.0], "O67": [9.08, 0.44, 2.24], "O68": [4.9, 9.3, 7.54], "O69": [9.97, 2.68, 5.0], "O70": [6.81, 3.5, 1.24], "O71": [4.1, 1.34, 4.84], "O72": [-0.13, 4.94, 3.57], "Ti73": [-0.62, 4.42, 5.19], "Ti74": [2.81, 5.58, 6.51], "Ti75": [0.62, 4.04, 2.14], "Ti76": [2.39, 1.54, 4.17], "Ti77": [2.83, 2.16, 11.14], "Ti78": [10.36, 1.41, 0.96], "Ti79": [6.63, 4.93, 0.08], "Ti80": [4.56, 0.14, 6.1], "Ti81": [7.0, 7.32, 3.13], "Ti82": [5.91, 1.85, 1.92], "Ti83": [4.88, 7.5, 7.9], "Ti84": [9.0, 1.65, 3.63], "Ti85": [9.2, 8.66, 4.8], "Ti86": [9.77, 5.48, 10.18], "Ti87": [9.52, 2.36, 8.8], "Ti88": [4.16, 10.36, 9.14], "Ti89": [2.43, 2.4, 7.66], "Ti90": [1.58, 8.54, 5.8], "Ti91": [3.72, 4.79, 10.17], "Ti92": [6.8, 0.66, 9.95], "Ti93": [6.84, 4.29, 3.14], "Ti94": [7.78, 9.87, 1.47], "Ti95": [1.46, 9.57, 2.8], "Ti96": [2.67, 6.98, 1.54], "Ti97": [10.57, 8.75, 0.02], "Ti98": [10.46, 6.39, 7.28], "Ti99": [7.19, 5.58, 5.88], "Ti100": [4.5, 9.42, 2.48], "Ti101": [0.01, 1.09, 6.36], "Ti102": [2.07, 7.3, 9.3], "Ti103": [7.72, 8.19, 8.07], "Ti104": [3.97, 6.92, 4.31], "Ti105": [6.11, 2.94, 8.19], "Ti106": [3.55, 4.41, 2.94], "Ti107": [5.35, 7.99, 10.91], "Pd108": [7.53, 0.26, 6.55]}}, "gap_in_hse06_ev": 4.22, "gap_in_r2scan_ev": 2.98, "levels": [{"charges": "+1/0", "above_valence_edge_in_hse06_ev": 1.36, "below_conduction_edge_in_hse06_ev": 2.86, "above_valence_edge_in_r2scan_ev": 0.67, "notes_on_hse06": ["Here the spin changes on the atoms beside the Pd, and hardly on the Pd itself."]}, {"charges": "0/−1", "above_valence_edge_in_hse06_ev": 1.61, "below_conduction_edge_in_hse06_ev": 2.61, "above_valence_edge_in_r2scan_ev": 1.08}, {"charges": "−1/−2", "above_valence_edge_in_hse06_ev": 2.19, "below_conduction_edge_in_hse06_ev": 2.03, "above_valence_edge_in_r2scan_ev": 1.62}, {"charges": "−2/−3", "above_valence_edge_in_hse06_ev": 3.31, "below_conduction_edge_in_hse06_ev": 0.91, "above_valence_edge_in_r2scan_ev": 2.78}, {"charges": "−3/−4", "above_valence_edge_in_hse06_ev": 3.72, "below_conduction_edge_in_hse06_ev": 0.49, "above_valence_edge_in_r2scan_ev": 2.72}], "vertical_levels": [{"from_charge": "+1", "to_charge": "0", "above_valence_edge_in_hse06_ev": 2.53, "below_conduction_edge_in_hse06_ev": 1.69}, {"from_charge": "0", "to_charge": "+1", "above_valence_edge_in_hse06_ev": 0.27, "below_conduction_edge_in_hse06_ev": 3.95}, {"from_charge": "0", "to_charge": "−1", "above_valence_edge_in_hse06_ev": 3.23, "below_conduction_edge_in_hse06_ev": 0.98}, {"from_charge": "−1", "to_charge": "0", "above_valence_edge_in_hse06_ev": 0.6, "below_conduction_edge_in_hse06_ev": 3.61}, {"from_charge": "−1", "to_charge": "−2", "above_valence_edge_in_hse06_ev": 3.34, "below_conduction_edge_in_hse06_ev": 0.87}, {"from_charge": "−2", "to_charge": "−1", "above_valence_edge_in_hse06_ev": 1.09, "below_conduction_edge_in_hse06_ev": 3.13}, {"from_charge": "−3", "to_charge": "−2", "above_valence_edge_in_hse06_ev": 1.51, "below_conduction_edge_in_hse06_ev": 2.71}, {"from_charge": "−4", "to_charge": "−3", "above_valence_edge_in_hse06_ev": 2.88, "below_conduction_edge_in_hse06_ev": 1.34}], "u_by_charge_in_hse06_ev": {"−1": 0.58, "−2": 1.12, "−3": 0.42}, "states_in_hse06": [{"charge": "+1", "unpaired_electrons": 1, "carriers": "on or beside the defect", "lowest_of_the_charges_tried_at_fermi_levels": "below 1.36 eV", "formation_energy_in_r2scan_ev": 8.84, "correction_included_in_hse06_ev": 0.11, "bonds_of_the_added_Pd": "O at 1.91, O at 1.93, O at 1.93, O at 1.97, O at 2.03, O at 2.04 Å", "atoms_with_most_spin": [{"atom": "O6", "spin": 0.82, "from_the_added_atom_angstrom": 1.9, "bonds": "Pd at 1.93, Ti at 2.00 Å"}, {"atom": "O68", "spin": 0.12, "from_the_added_atom_angstrom": 3.3, "bonds": "Ti at 1.87, Ti at 1.97, Ti at 2.11 Å"}], "other_minima": [{"uncorrected_energy_over_this_in_hse06_ev": 0.06, "unpaired_electrons": 1}, {"uncorrected_energy_over_this_in_hse06_ev": 0.31, "unpaired_electrons": 3}], "unpaired_electrons_tried_in_either_method": [1, 3, 5], "starts": {"HSE06": 9, "r²SCAN": 20}, "largest_force_ev_per_angstrom": 0.021, "relaxed_positions_of_atoms_that_moved_over_0.15_angstrom": {"O1": [3.07, 9.31, 5.46], "O6": [6.21, 9.98, 5.7], "O9": [8.76, 0.24, 4.94], "O18": [6.61, 1.9, 6.76], "O27": [8.55, 9.05, 6.52], "O37": [5.3, 1.45, 9.12], "O56": [9.19, 1.17, 7.36], "O66": [6.43, 4.5, 7.03], "O71": [4.12, 1.18, 4.88], "Ti80": [4.21, -0.1, 6.13], "Ti90": [1.41, 8.36, 5.79], "Ti105": [6.25, 2.97, 8.08], "Pd108": [7.65, 0.24, 6.65]}}, {"charge": "0", "unpaired_electrons": 0, "carriers": "on or beside the defect", "lowest_of_the_charges_tried_at_fermi_levels": "above 1.36 eV and below 1.61 eV", "formation_energy_in_r2scan_ev": 9.51, "bonds_of_the_added_Pd": "O at 1.91, O at 1.93, O at 1.96, O at 1.98, O at 2.03, O at 2.05 Å", "other_minima": [{"uncorrected_energy_over_this_in_hse06_ev": 0.06, "unpaired_electrons": 2}], "unpaired_electrons_tried_in_either_method": [0, 2, 4], "starts": {"HSE06": 5, "r²SCAN": 14}, "largest_force_ev_per_angstrom": 0.022, "relaxed_positions_of_atoms_that_moved_over_0.15_angstrom": {"O1": [3.22, 9.16, 5.41], "O6": [6.21, 10.04, 5.61], "O16": [0.87, 0.6, 3.92], "O18": [6.59, 1.91, 6.76], "O27": [8.55, 9.07, 6.5], "O28": [0.83, 10.0, 6.49], "O37": [5.3, 1.47, 9.16], "O56": [9.21, 1.17, 7.36], "O66": [6.46, 4.52, 7.04], "O68": [4.77, 9.23, 7.58], "O71": [4.06, 1.18, 4.87], "Ti80": [4.42, -0.16, 6.07], "Ti90": [1.5, 8.4, 5.79], "Ti105": [6.26, 2.98, 8.07]}}, {"charge": "−1", "unpaired_electrons": 1, "carriers": "on or beside the defect", "lowest_of_the_charges_tried_at_fermi_levels": "above 1.61 eV and below 2.19 eV", "formation_energy_in_r2scan_ev": 10.6, "correction_included_in_hse06_ev": -0.02, "bonds_of_the_added_Pd": "O at 1.92, O at 1.96, O at 2.01, O at 2.10, O at 2.13 Å", "atoms_with_most_spin": [{"atom": "Pd108", "spin": 0.61}, {"atom": "O27", "spin": 0.15, "from_the_added_atom_angstrom": 2.1, "bonds": "Ti at 1.88, Ti at 1.90, Pd at 2.10 Å"}, {"atom": "O9", "spin": 0.12, "from_the_added_atom_angstrom": 2.1, "bonds": "Ti at 1.94, Ti at 2.10, Pd at 2.13, Ti at 2.18 Å"}, {"atom": "O18", "spin": 0.1, "from_the_added_atom_angstrom": 2.0, "bonds": "Ti at 1.88, Pd at 1.96, Ti at 2.17 Å"}], "unpaired_electrons_tried_in_either_method": [1, 3], "starts": {"HSE06": 2, "r²SCAN": 13}, "largest_force_ev_per_angstrom": 0.022, "relaxed_positions_of_atoms_that_moved_over_0.15_angstrom": {"O6": [6.1, 10.2, 5.23], "O7": [8.91, 9.44, 0.2], "O9": [9.09, 0.26, 4.91], "O18": [5.91, 1.6, 6.87], "O27": [8.3, 9.17, 6.42], "O51": [7.69, 9.96, 8.88], "Pd108": [7.45, 0.55, 6.23]}}, {"charge": "−2", "unpaired_electrons": 0, "carriers": "on or beside the defect", "lowest_of_the_charges_tried_at_fermi_levels": "above 2.19 eV and below 3.31 eV", "formation_energy_in_r2scan_ev": 12.22, "correction_included_in_hse06_ev": 0.07, "bonds_of_the_added_Pd": "O at 1.98, O at 1.99, O at 2.00, O at 2.06 Å", "other_minima": [{"uncorrected_energy_over_this_in_hse06_ev": 0.6, "unpaired_electrons": 0}, {"uncorrected_energy_over_this_in_hse06_ev": 0.77, "unpaired_electrons": 2}], "unpaired_electrons_tried_in_either_method": [0, 2], "starts": {"HSE06": 3, "r²SCAN": 14}, "largest_force_ev_per_angstrom": 0.012, "relaxed_positions_of_atoms_that_moved_over_0.15_angstrom": {"O6": [6.13, 10.35, 5.13], "O7": [8.92, 9.46, 0.21], "O9": [9.08, 0.28, 4.95], "O18": [5.81, 1.61, 6.93], "O51": [7.71, 9.96, 8.85], "O56": [8.96, 1.69, 7.12], "O71": [3.98, 1.44, 4.89], "Pd108": [7.46, 0.92, 6.05]}}, {"charge": "−3", "unpaired_electrons": 1, "carriers": "on or beside the defect", "lowest_of_the_charges_tried_at_fermi_levels": "above 3.31 eV and below 3.72 eV", "formation_energy_in_r2scan_ev": 15.0, "correction_included_in_hse06_ev": 0.0, "bonds_of_the_added_Pd": "O at 2.03, O at 2.07 Å", "atoms_with_most_spin": [{"atom": "Pd108", "spin": 0.78}], "other_minima": [{"uncorrected_energy_over_this_in_hse06_ev": 0.27, "unpaired_electrons": 1}, {"uncorrected_energy_over_this_in_hse06_ev": 1.04, "unpaired_electrons": 3, "carriers": "some trapped elsewhere in the film"}], "unpaired_electrons_tried_in_either_method": [1, 3], "starts": {"HSE06": 3, "r²SCAN": 15}, "largest_force_ev_per_angstrom": 0.045, "relaxed_positions_of_atoms_that_moved_over_0.15_angstrom": {"O1": [3.0, 9.6, 5.66], "O2": [3.55, 8.46, 9.11], "O3": [0.64, 1.99, 8.3], "O6": [5.52, 10.25, 4.8], "O7": [9.03, 9.42, 0.19], "O9": [9.23, 0.26, 4.89], "O10": [9.72, 1.48, 10.55], "O14": [5.54, 8.0, 3.72], "O16": [0.81, 0.77, 3.6], "O18": [5.73, 1.57, 7.0], "O27": [8.08, 9.1, 6.3], "O28": [0.54, 9.95, 6.75], "O30": [3.24, 0.83, 7.8], "O31": [9.52, 4.06, 8.9], "O32": [0.8, 5.06, 6.28], "O38": [9.07, 7.37, 8.31], "O42": [3.13, 0.24, 3.14], "O43": [10.07, 7.08, 0.02], "O44": [0.6, 8.91, 4.15], "O45": [6.03, 5.6, 4.34], "O46": [0.91, 10.25, 1.16], "O51": [7.69, 9.92, 8.88], "O53": [3.02, 3.91, 6.99], "O57": [2.73, 0.55, 10.36], "O58": [6.81, 8.2, 1.16], "O59": [4.04, 8.34, 0.77], "O61": [3.21, 8.36, 3.16], "O62": [1.31, 8.0, 1.66], "O65": [1.49, 1.83, 5.99], "O68": [5.09, 9.39, 7.45], "O71": [3.83, 1.67, 5.23], "Ti76": [2.3, 1.64, 4.27], "Ti78": [10.52, 1.4, 1.03], "Ti80": [4.43, 0.3, 6.3], "Ti84": [9.18, 1.62, 3.63], "Ti85": [9.08, 8.77, 4.9], "Ti88": [4.01, 10.37, 9.22], "Ti89": [2.26, 2.39, 7.64], "Ti95": [1.64, 9.62, 2.84], "Ti96": [2.89, 7.07, 1.48], "Ti97": [10.75, 8.69, 0.11], "Ti100": [4.77, 9.71, 3.3], "Ti101": [-0.23, 0.99, 6.44], "Ti103": [7.65, 8.34, 7.93], "Pd108": [6.66, 1.88, 5.22]}}, {"charge": "−4", "unpaired_electrons": 0, "carriers": "on or beside the defect", "lowest_of_the_charges_tried_at_fermi_levels": "above 3.72 eV", "formation_energy_in_r2scan_ev": 17.72, "correction_included_in_hse06_ev": 0.22, "bonds_of_the_added_Pd": "O at 2.01, O at 2.06 Å", "other_minima": [{"uncorrected_energy_over_this_in_hse06_ev": 0.17, "unpaired_electrons": 2, "carriers": "some trapped elsewhere in the film"}, {"uncorrected_energy_over_this_in_hse06_ev": 0.43, "unpaired_electrons": 2, "carriers": "some trapped elsewhere in the film"}, {"uncorrected_energy_over_this_in_hse06_ev": 1.05, "unpaired_electrons": 0, "carriers": "some trapped elsewhere in the film"}], "unpaired_electrons_tried_in_either_method": [0, 2], "starts": {"HSE06": 6, "r²SCAN": 19}, "largest_force_ev_per_angstrom": 0.019, "relaxed_positions_of_atoms_that_moved_over_0.15_angstrom": {"O1": [2.92, 9.6, 5.68], "O2": [3.55, 8.46, 9.09], "O3": [0.67, 1.97, 8.31], "O4": [7.38, 2.32, 3.24], "O6": [5.38, 10.0, 4.77], "O7": [9.06, 9.48, 0.19], "O9": [9.28, 0.24, 4.92], "O10": [9.72, 1.5, 10.6], "O14": [5.56, 7.89, 3.58], "O16": [0.83, 0.74, 3.58], "O18": [5.84, 1.61, 6.93], "O27": [8.08, 9.12, 6.3], "O28": [0.52, 9.92, 6.81], "O30": [3.32, 0.86, 7.73], "O38": [9.06, 7.38, 8.32], "O42": [3.13, 0.18, 3.11], "O44": [0.58, 8.87, 4.15], "O45": [5.96, 5.5, 4.41], "O48": [1.69, 7.27, 7.35], "O49": [5.43, 9.83, 10.35], "O51": [7.69, 9.93, 8.9], "O52": [6.14, 7.63, 9.18], "O53": [3.04, 3.88, 6.96], "O56": [9.0, 1.46, 7.4], "O58": [6.85, 8.22, 1.1], "O59": [4.07, 8.35, 0.83], "O61": [3.19, 8.29, 3.18], "O62": [1.32, 7.98, 1.64], "O65": [1.51, 1.79, 5.98], "O68": [5.11, 9.41, 7.45], "O71": [3.88, 1.65, 5.15], "Ti78": [10.5, 1.4, 1.1], "Ti80": [4.59, 0.4, 6.24], "Ti81": [7.17, 7.31, 3.04], "Ti83": [4.85, 7.64, 7.82], "Ti85": [9.09, 8.77, 4.9], "Ti95": [1.62, 9.59, 2.85], "Ti96": [2.89, 7.05, 1.48], "Ti97": [10.74, 8.7, 0.11], "Ti100": [4.75, 9.62, 3.2], "Ti101": [-0.21, 0.95, 6.49], "Ti103": [7.64, 8.36, 7.92], "Pd108": [6.76, 1.91, 5.12]}}]}